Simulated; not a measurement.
{"formula": "Y3CF3", "space_group": "R-3", "property": "relaxed structure and formation energy", "method": {"name": "r²SCAN", "program": "dft", "known_error": "On oxides and halides in our tests, it missed measured formation enthalpies by 0.07 eV per atom and volumes by 1% on average. Its competing phases and elements may have used any of our builds. Put on one zero, their energies agreed within 0.13 meV per atom in nine of ten, but about one magnetic run in fifty ended in another state."}, "notes": ["A learned potential took the relaxation's first steps, and DFT finished it. No distortion of lower symmetry was looked for, except any that an order of spins or orbitals brings, so the crystal may be unstable against one.", "The hull is built from a list of measured and predicted phases of these elements, in the same method. Most of those were relaxed by a learned potential and then loosely by DFT, which in a few left the potential's cell as it was.", "In our tests the cohesive energies of 22 transition metals missed by 0.4 eV per atom on average, and a compound carries its elements' errors in proportion.", "The states at the Fermi level are averaged over about 0.1 eV.", "The formation energy is relative to hcp Y (ferromagnetic in r²SCAN, unlike the real metal; the moments lower that metal by about 40 meV per Y atom), graphite and F₂ molecules.", "Our list of phases has no other structure of this formula, so none was compared.", "Without a U, r²SCAN can turn an insulating oxide or halide with moments into a metal."], "caution": "Some of these results are doubtful; see the notes after them.", "values": {"formation_energy_eV_per_atom": -2.696, "energy_above_hull_meV_per_atom": 90, "cohesive_energy_eV_per_atom": 5.93, "band_gap_eV": 0.0, "states_at_fermi_level_per_eV_per_atom": 0.46, "unenhanced_sommerfeld_coefficient_mJ_per_K2_per_mol_of_atoms": 1.08, "density_g_per_cm3": 4.99, "volume_Å3_per_atom": 15.96, "magnetic_order": "ferromagnetic", "kind_of_order_is_decided_in_this_method": false, "net_moment_μB_per_formula_unit": 0.27, "dimensions_of_bonding": 3, "is_polar": false, "nearest_neighbours_Å": {"Y–F": 2.35, "Y–C": 2.48}, "neighbours": {"Y": "4 F at 2.35 to 2.50 Å, 2 C at 2.48 and 2.49 Å and 7 Y at 3.34 to 3.62 Å [distorted YF₄C₂ trigonal prism]", "C": "6 Y (3 at 2.48 and 3 at 2.49 Å)", "F": "4 Y at 2.35 to 2.50 Å"}, "lowest_mixture_of_other_formulas": [{"formula": "Y2CF2", "space_group": "P-3m1", "share_of_atoms": 0.714, "formation_energy_eV_per_atom": -2.704, "structure_is_by_analogy": true}, {"formula": "YF3", "space_group": "Pnma", "share_of_atoms": 0.191, "formation_energy_eV_per_atom": -4.486, "structure_is_from": "the Materials Project"}, {"formula": "Y", "share_of_atoms": 0.095}], "energy_above_that_mixture_meV_per_atom": 90}, "structure": {"cell": {"a": 6.369, "c": 19.085}, "sites": [["Y", "18f", 0.0005, 0.3588, 0.4264], ["C", "6c", 0, 0, 0.167], ["F", "18f", 0.0073, 0.3078, 0.6289]], "relaxed_in": "r²SCAN", "before_relaxation": {"source": "a calculated one from the Alexandria database", "space_group": "R-3", "cell": {"a": 6.371, "c": 19.558}, "sites": [["Y", "18f", 0.0012, 0.3562, 0.4285], ["C", "6c", 0, 0, 0.1668], ["F", "18f", 0.0073, 0.3154, 0.6278]]}}, "notes_on_the_results": {"notes": ["Its moments are too faint for the states to be ranked, so the kind of order isn't decided.", "Through its 2 C and 4 F, Y shares edges with 8 Y, and corners with 6 Y (Y–C/F–Y 94 to 174°).", "DFT often gives a metal weak moments that the real one lacks, so this one's may not be real."]}, "run_times": {"relaxation_and_ground_state": ["The learned potential PET-MAD, first guess at the structure, which DFT may not use (14 atoms): 11 s on 4 vCPUs (AMD EPYC).", "r²SCAN single point, 2 runs (14 atoms): 10 s (50 k-points, spin-polarised) and 12 s (196 k-points, light settings) on 4 vCPUs (AMD EPYC).", "r²SCAN single point, 8 runs (spin-polarised): from 9 s to 61 s (both of those: 14 atoms, 196 k-points, light settings) on 16 vCPUs (AMD EPYC), summing to 2.8 min.", "r²SCAN relaxation, 2 runs (14 atoms, 196 k-points, spin-polarised, 7 steps): 22 to 31 s each on 16 vCPUs (AMD EPYC).", "r²SCAN single point with band energies (14 atoms, 432 k-points, bands at 174 k-points, spin-polarised): 26 s on 16 vCPUs (AMD EPYC).", "Together these used 67 vCPU-minutes."]}}